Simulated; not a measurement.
{"material": "amorphous Hf₀.₆Y₀.₄O₁.₈ on Si", "family": "amorphous insulators on silicon, germanium and other cubic channels", "design": {"channel": "Si", "host": "Hf", "guest": "Y", "share": 0.4, "nitrogen": 0}, "what": "one periodic stack of amorphous Hf₀.₆Y₀.₄O₁.₈ and Si(001), with two interfaces", "formula": "Hf24Y16O88Si88", "method": "A stack is periodic, with two abrupt interfaces on Si(001), and has no native oxide, interlayer, hydrogen or fixed charge. The insulator has just enough extra anions to take the electrons of the faces' cut bonds. The insulator was melted and quenched between the faces by the learned potential PET-MAD, with every mass set to 25 u, under restraints that keep the channel whole, its back bonds free of anions, the anions apart and the film unpolarised. Then r²SCAN relaxed it for up to about eight steps at one k-point, with the channel's inner planes held, and lined up the two sides by the potentials at their atoms. The insulator's edges are medians over 6 cells of the glass alone, which PET-MAD quenched and r²SCAN relaxed. They are from PBE0 with 1/ε∞ of exact exchange, in one snapshot of PET-MAD's zero-point and 300 K vibrations. The channel's edges are HSE06's at r²SCAN's lattice, with the valence edge raised as spin–orbit coupling raises r²SCAN's. The code is our DFT code, but for the channel's lattice and spin–orbit shift and the glass's ε∞, which are VASP's.", "check_against_measurements": {"summary": "This method failed its check, against internal photoemission from one group on 12 channels and photoemission from seven groups on silicon. Between channels, a change in the insulator's conduction edge over the channel's valence edge was 0.68 eV off (root mean square), where 0.5 was allowed and predicting no change gives 0.70. A change of insulator was 0.69 eV off for electrons, against 0.64, and 0.87 for holes, against 0.92. Without silica, both were about twice as far off as predicting no change. Against internal photoemission, the conduction edges of insulators other than silica lay 0.5 eV too low on silicon, on average, and 0.5 eV too high on germanium. Barriers for holes were 0.7 eV too high on average, and Al₂O₃'s and HfO₂'s on silicon 0.9 to 2.3 eV too high. Nine of the alloy channels weren't compared, SiGe among them. The channel's gap, which the barrier for electrons subtracts, is unchecked, as are the density, the permittivity and the bonds.", "properties": {}}, "caveats": ["The potential feels no long-range field, and it sets where the ions near the interface end up, and so the interface's dipole. Melting eight pairs again in r²SCAN moved their mean barriers by up to 0.7 eV, and the standard errors leave that out.", "A stack has a gap if r²SCAN gives it over 0.3 eV at its one k-point. The others are averaged in, and the mean is unsound if they are the majority.", "By our own rule, a cell is partly crystallised if its cations' strongest Bragg peak is over half a perfect crystal's. Glassy ones have 0.15 to 0.4 of it, and some lie between.", "The hybrid's gaps of these glasses can miss those of real films by about 2 eV either way. Silica's is 9.9 eV against a measured 8.9 (Afanas'ev and Stesmans, 2000)."], "against_photoemission": "This very pair wasn't compared. In the check's HfO₂ on Si, the insulator's conduction edge over the channel's valence edge is 0.65 eV below the median of 3 series of measurements (whose values span 0.1 eV), and the barrier for holes is 1.12 eV above the median of 6 series of measurements (whose values span 0.6 eV). In the check's Hf₀.₇Si₀.₃O₂ on Si, the insulator's conduction edge over the channel's valence edge is 0.37 eV below the median of 2 series of measurements (whose values span 0.5 eV), and the barrier for holes is 1.20 eV above the median of 2 series of measurements (whose values span 0.6 eV). In the check's Hf₀.₉Si₀.₁O₂ on Si, the insulator's conduction edge over the channel's valence edge is 0.25 eV below one group's measured value, and the barrier for holes is 0.63 eV above one group's measured value. This design may miss by another amount.", "this_stack": {"electron_barrier_ev": 1.465, "hole_barrier_ev": 3.642, "r2scan_gap_at_one_k_point_ev": 1.168}, "mean_of_all_stacks": {"electron_barrier_ev": 1.6, "hole_barrier_ev": 3.505, "percent_with_a_gap": 100.0}, "partly_crystallised": false, "strongest_bragg_peak_of_the_cations": 0.311, "mean_atom_of_the_channel_faces": {"bonds_to_insulator_anions": 2.0, "bonds_to_insulator_cations": 0.0, "bonds_along_the_face": 0.0, "share_with_under_four_bonds": 0.0}, "largest_force_left_ev_angstrom": 0.086, "quench_ps": 13.8, "structure_from_learned_potential": {"lattice_angstrom": [[10.88, 0.0, 0.0], [0.0, 10.88, 0.0], [0.0, 0.0, 31.073]], "sites_fractional": [["Si", 0.9829, 0.9792, 0.4363], ["Si", 0.2931, 0.2533, 0.4465], ["Si", 0.0183, 0.5177, 0.4414], ["Si", 0.2292, 0.7195, 0.4342], ["Si", 0.5295, 0.0225, 0.4381], ["Si", 0.7412, 0.2231, 0.4409], ["Si", 0.4722, 0.4836, 0.4389], ["Si", 0.768, 0.7836, 0.4409], ["Si", 0.1295, 0.3632, 0.402], ["Si", 0.384, 0.1247, 0.3945], ["Si", 0.124, 0.8696, 0.3938], ["Si", 0.365, 0.6103, 0.3901], ["Si", 0.6282, 0.3744, 0.3996], ["Si", 0.8737, 0.1194, 0.3931], ["Si", 0.6277, 0.8762, 0.3931], ["Si", 0.8715, 0.626, 0.3989], ["Si", 0.0017, 0.25, 0.3528], ["Si", 0.2513, 0.9995, 0.3518], ["Si", 0.9963, 0.7467, 0.3509], ["Si", 0.2398, 0.4867, 0.3497], ["Si", 0.5051, 0.2539, 0.3512], ["Si", 0.7492, 0.9997, 0.3486], ["Si", 0.4965, 0.7468, 0.3511], ["Si", 0.749, 0.4998, 0.3533], ["Si", 0.125, 0.125, 0.3064], ["Si", 0.375, 0.375, 0.3064], ["Si", 0.125, 0.625, 0.3064], ["Si", 0.375, 0.875, 0.3064], ["Si", 0.625, 0.125, 0.3064], ["Si", 0.875, 0.375, 0.3064], ["Si", 0.625, 0.625, 0.3064], ["Si", 0.875, 0.875, 0.3064], ["Si", 0.0, 0.0, 0.2626], ["Si", 0.25, 0.25, 0.2626], ["Si", 0.0, 0.5, 0.2626], ["Si", 0.25, 0.75, 0.2626], ["Si", 0.5, 0.0, 0.2626], ["Si", 0.75, 0.25, 0.2626], ["Si", 0.5, 0.5, 0.2626], ["Si", 0.75, 0.75, 0.2626], ["Si", 0.125, 0.375, 0.2188], ["Si", 0.375, 0.125, 0.2188], ["Si", 0.125, 0.875, 0.2188], ["Si", 0.375, 0.625, 0.2188], ["Si", 0.625, 0.375, 0.2188], ["Si", 0.875, 0.125, 0.2188], ["Si", 0.625, 0.875, 0.2188], ["Si", 0.875, 0.625, 0.2188], ["Si", 0.0, 0.25, 0.1751], ["Si", 0.25, 0.0, 0.1751], ["Si", 0.0, 0.75, 0.1751], ["Si", 0.25, 0.5, 0.1751], ["Si", 0.5, 0.25, 0.1751], ["Si", 0.75, 0.0, 0.1751], ["Si", 0.5, 0.75, 0.1751], ["Si", 0.75, 0.5, 0.1751], ["Si", 0.125, 0.125, 0.1313], ["Si", 0.375, 0.375, 0.1313], ["Si", 0.125, 0.625, 0.1313], ["Si", 0.375, 0.875, 0.1313], ["Si", 0.625, 0.125, 0.1313], ["Si", 0.875, 0.375, 0.1313], ["Si", 0.625, 0.625, 0.1313], ["Si", 0.875, 0.875, 0.1313], ["Si", 0.9946, 0.0011, 0.0869], ["Si", 0.2486, 0.2546, 0.0878], ["Si", 0.9938, 0.5023, 0.0877], ["Si", 0.2481, 0.7548, 0.0883], ["Si", 0.5004, 0.9968, 0.0862], ["Si", 0.7483, 0.2521, 0.086], ["Si", 0.4963, 0.4993, 0.0886], ["Si", 0.7472, 0.7543, 0.0847], ["Si", 0.1153, 0.375, 0.0445], ["Si", 0.3746, 0.1283, 0.0454], ["Si", 0.1188, 0.8737, 0.0441], ["Si", 0.373, 0.6275, 0.0465], ["Si", 0.6143, 0.3745, 0.0434], ["Si", 0.8708, 0.1247, 0.0409], ["Si", 0.6141, 0.8699, 0.0372], ["Si", 0.8721, 0.6243, 0.0416], ["Si", 0.0186, 0.2308, 0.9983], ["Si", 0.2267, 0.0242, 0.0058], ["Si", 0.0187, 0.7294, 0.9981], ["Si", 0.2254, 0.5229, 0.0068], ["Si", 0.5104, 0.2301, 0.9976], ["Si", 0.7232, 0.021, 0.9972], ["Si", 0.5021, 0.7149, 0.9932], ["Si", 0.7193, 0.5177, 0.0015], ["O", 0.68, 0.0599, 0.6259], ["O", 0.2445, 0.6191, 0.5312], ["O", 0.2134, 0.1725, 0.888], ["Y", 0.8784, 0.8842, 0.9034], ["O", 0.2326, 0.9101, 0.5458], ["O", 0.7568, 0.9456, 0.7504], ["O", 0.5503, 0.8826, 0.8044], ["O", 0.0427, 0.0359, 0.4789], ["O", 0.7767, 0.7267, 0.6986], ["O", 0.2131, 0.4422, 0.7728], ["O", 0.98, 0.7799, 0.8423], ["O", 0.5185, 0.0434, 0.5642], ["Hf", 0.1054, 0.8531, 0.7995], ["O", 0.4794, 0.7889, 0.552], ["O", 0.9128, 0.526, 0.889], ["O", 0.873, 0.5657, 0.6253], ["O", 0.3632, 0.1306, 0.7681], ["O", 0.7268, 0.2746, 0.8839], ["Hf", 0.6468, 0.9199, 0.5818], ["O", 0.5846, 0.3258, 0.7862], ["O", 0.2779, 0.8361, 0.6315], ["Hf", 0.8677, 0.0854, 0.6185], ["O", 0.0666, 0.9354, 0.7395], ["O", 0.1646, 0.2368, 0.8093], ["O", 0.5502, 0.0722, 0.7059], ["O", 0.5668, 0.5461, 0.6705], ["O", 0.1928, 0.0072, 0.8301], ["Hf", 0.4982, 0.7562, 0.4905], ["Y", 0.0707, 0.4764, 0.6346], ["Y", 0.1468, 0.1769, 0.6197], ["O", 0.5091, 0.5759, 0.4778], ["O", 0.0462, 0.4255, 0.566], ["O", 0.4642, 0.2554, 0.9487], ["O", 0.8584, 0.0159, 0.6809], ["Y", 0.0104, 0.9535, 0.5399], ["Hf", 0.2306, 0.9812, 0.9017], ["O", 0.2903, 0.4712, 0.963], ["Hf", 0.3518, 0.0433, 0.5324], ["O", 0.0334, 0.977, 0.6195], ["O", 0.5111, 0.3453, 0.6166], ["Hf", 0.5926, 0.2411, 0.7267], ["O", 0.0042, 0.4607, 0.7001], ["O", 0.7572, 0.9927, 0.9469], ["Y", 0.697, 0.4373, 0.6253], ["O", 0.9456, 0.2491, 0.6458], ["Hf", 0.85, 0.6331, 0.8412], ["O", 0.6833, 0.7685, 0.484], ["O", 0.3003, 0.8074, 0.7977], ["Y", 0.2836, 0.6285, 0.7582], ["O", 0.016, 0.2123, 0.7335], ["Hf", 0.1491, 0.9048, 0.6768], ["O", 0.6901, 0.5076, 0.8361], ["O", 0.9593, 0.2919, 0.8506], ["Y", 0.306, 0.3298, 0.9139], ["Hf", 0.1012, 0.4157, 0.823], ["O", 0.3004, 0.8369, 0.7103], ["Y", 0.6274, 0.1151, 0.9034], ["O", 0.9636, 0.7866, 0.9551], ["Hf", 0.8842, 0.321, 0.705], ["O", 0.6327, 0.1232, 0.4543], ["O", 0.041, 0.0086, 0.8978], ["Hf", 0.4039, 0.4516, 0.6554], ["O", 0.2491, 0.8072, 0.8849], ["O", 0.289, 0.1707, 0.4905], ["O", 0.1166, 0.6315, 0.4577], ["Hf", 0.9132, 0.0518, 0.7424], ["O", 0.411, 0.0233, 0.8723], ["O", 0.8205, 0.263, 0.4824], ["Y", 0.2269, 0.2539, 0.7297], ["Hf", 0.4166, 0.7452, 0.6652], ["O", 0.6203, 0.1298, 0.9844], ["Hf", 0.045, 0.1257, 0.847], ["O", 0.9812, 0.2827, 0.9511], ["O", 0.9748, 0.4752, 0.4905], ["O", 0.786, 0.2071, 0.7513], ["O", 0.5516, 0.8592, 0.6368], ["O", 0.3805, 0.3737, 0.4565], ["Hf", 0.0707, 0.5928, 0.5358], ["O", 0.7817, 0.8359, 0.6228], ["O", 0.7042, 0.2998, 0.6775], ["Y", 0.7839, 0.3485, 0.8059], ["O", 0.9507, 0.0162, 0.8073], ["Hf", 0.8613, 0.3699, 0.9129], ["O", 0.2296, 0.3543, 0.6516], ["O", 0.1297, 0.1317, 0.9895], ["O", 0.2045, 0.0882, 0.6799], ["O", 0.3322, 0.5909, 0.6937], ["O", 0.7418, 0.7664, 0.8665], ["Y", 0.9334, 0.6292, 0.7322], ["Hf", 0.728, 0.8828, 0.8111], ["Y", 0.6379, 0.612, 0.7344], ["O", 0.0288, 0.7558, 0.6738], ["O", 0.9466, 0.5014, 0.802], ["O", 0.9916, 0.162, 0.5654], ["O", 0.4131, 0.3094, 0.853], ["Hf", 0.5122, 0.4674, 0.8286], ["O", 0.2847, 0.9713, 0.9615], ["Hf", 0.2978, 0.7382, 0.5749], ["O", 0.3146, 0.1379, 0.5871], ["Y", 0.4926, 0.1478, 0.6259], ["O", 0.1164, 0.646, 0.6004], ["O", 0.7696, 0.4408, 0.961], ["Y", 0.4309, 0.7935, 0.851], ["Y", 0.4332, 0.9418, 0.7489], ["O", 0.4742, 0.9596, 0.4824], ["O", 0.7358, 0.0095, 0.8587], ["O", 0.8814, 0.8761, 0.4548], ["Hf", 0.7008, 0.8858, 0.6837], ["O", 0.3257, 0.7734, 0.4685], ["O", 0.5437, 0.7943, 0.7152], ["Y", 0.267, 0.6314, 0.9162], ["O", 0.6193, 0.6211, 0.9856], ["O", 0.8132, 0.9911, 0.5616], ["Hf", 0.9346, 0.7336, 0.6185], ["O", 0.0955, 0.6951, 0.7675], ["O", 0.1888, 0.4696, 0.8755], ["Hf", 0.9169, 0.3117, 0.5351], ["O", 0.9691, 0.7492, 0.5505], ["O", 0.433, 0.3176, 0.7035], ["O", 0.7846, 0.462, 0.7383], ["O", 0.7837, 0.3382, 0.5731], ["O", 0.4246, 0.7313, 0.9496], ["O", 0.7838, 0.7075, 0.7842], ["O", 0.3879, 0.6193, 0.6145], ["Hf", 0.331, 0.1532, 0.8301], ["O", 0.1337, 0.6315, 0.9834], ["O", 0.4214, 0.5915, 0.8678], ["O", 0.4776, 0.578, 0.7802]]}, "structure_after_r2scan": {"lattice_angstrom": [[10.88, 0.0, 0.0], [0.0, 10.88, 0.0], [0.0, 0.0, 31.073]], "sites_fractional": [["Si", 0.9831, 0.9825, 0.4359], ["Si", 0.2957, 0.2592, 0.4439], ["Si", 0.0209, 0.5248, 0.4398], ["Si", 0.2316, 0.7251, 0.4323], ["Si", 0.5338, 0.0287, 0.4362], ["Si", 0.7441, 0.2298, 0.4404], ["Si", 0.4735, 0.4884, 0.4376], ["Si", 0.7686, 0.7858, 0.4388], ["Si", 0.1305, 0.3668, 0.4021], ["Si", 0.3857, 0.1284, 0.3933], ["Si", 0.1252, 0.8753, 0.3935], ["Si", 0.3653, 0.6125, 0.3891], ["Si", 0.6299, 0.3789, 0.3995], ["Si", 0.8752, 0.124, 0.3934], ["Si", 0.6279, 0.8785, 0.3921], ["Si", 0.8724, 0.6284, 0.3978], ["Si", 0.003, 0.2519, 0.3524], ["Si", 0.2531, 0.0018, 0.3511], ["Si", 0.9986, 0.7495, 0.3506], ["Si", 0.2408, 0.4876, 0.3491], ["Si", 0.5078, 0.2567, 0.3507], ["Si", 0.7516, 0.0026, 0.3484], ["Si", 0.4971, 0.748, 0.3505], ["Si", 0.7504, 0.5011, 0.3524], ["Si", 0.125, 0.125, 0.3064], ["Si", 0.375, 0.375, 0.3064], ["Si", 0.125, 0.625, 0.3064], ["Si", 0.375, 0.875, 0.3064], ["Si", 0.625, 0.125, 0.3064], ["Si", 0.875, 0.375, 0.3064], ["Si", 0.625, 0.625, 0.3064], ["Si", 0.875, 0.875, 0.3064], ["Si", 0.0, 0.0, 0.2626], ["Si", 0.25, 0.25, 0.2626], ["Si", 0.0, 0.5, 0.2626], ["Si", 0.25, 0.75, 0.2626], ["Si", 0.5, 0.0, 0.2626], ["Si", 0.75, 0.25, 0.2626], ["Si", 0.5, 0.5, 0.2626], ["Si", 0.75, 0.75, 0.2626], ["Si", 0.125, 0.375, 0.2188], ["Si", 0.375, 0.125, 0.2188], ["Si", 0.125, 0.875, 0.2188], ["Si", 0.375, 0.625, 0.2188], ["Si", 0.625, 0.375, 0.2188], ["Si", 0.875, 0.125, 0.2188], ["Si", 0.625, 0.875, 0.2188], ["Si", 0.875, 0.625, 0.2188], ["Si", 0.0, 0.25, 0.1751], ["Si", 0.25, 0.0, 0.1751], ["Si", 0.0, 0.75, 0.1751], ["Si", 0.25, 0.5, 0.1751], ["Si", 0.5, 0.25, 0.1751], ["Si", 0.75, 0.0, 0.1751], ["Si", 0.5, 0.75, 0.1751], ["Si", 0.75, 0.5, 0.1751], ["Si", 0.125, 0.125, 0.1313], ["Si", 0.375, 0.375, 0.1313], ["Si", 0.125, 0.625, 0.1313], ["Si", 0.375, 0.875, 0.1313], ["Si", 0.625, 0.125, 0.1313], ["Si", 0.875, 0.375, 0.1313], ["Si", 0.625, 0.625, 0.1313], ["Si", 0.875, 0.875, 0.1313], ["Si", 0.997, 0.0, 0.0868], ["Si", 0.2505, 0.2536, 0.0874], ["Si", 0.9956, 0.5015, 0.0871], ["Si", 0.25, 0.7533, 0.0885], ["Si", 0.5016, 0.9974, 0.0859], ["Si", 0.7505, 0.2502, 0.0863], ["Si", 0.4993, 0.4966, 0.0887], ["Si", 0.7499, 0.7529, 0.0847], ["Si", 0.1189, 0.3751, 0.0436], ["Si", 0.3783, 0.1299, 0.0441], ["Si", 0.1244, 0.8749, 0.0439], ["Si", 0.3764, 0.6257, 0.0474], ["Si", 0.6206, 0.374, 0.0432], ["Si", 0.8743, 0.1249, 0.0407], ["Si", 0.6193, 0.8713, 0.0375], ["Si", 0.8767, 0.6258, 0.0406], ["Si", 0.0221, 0.2299, 0.9979], ["Si", 0.2309, 0.0248, 0.0046], ["Si", 0.0258, 0.7324, 0.9978], ["Si", 0.2311, 0.5231, 0.0062], ["Si", 0.5186, 0.2312, 0.9972], ["Si", 0.7292, 0.0212, 0.9967], ["Si", 0.5091, 0.7155, 0.9965], ["Si", 0.7245, 0.518, 0.0011], ["O", 0.686, 0.0965, 0.6239], ["O", 0.2459, 0.629, 0.5301], ["O", 0.2398, 0.187, 0.8862], ["Y", 0.9019, 0.8991, 0.9032], ["O", 0.24, 0.9223, 0.5448], ["O", 0.7955, 0.9514, 0.7506], ["O", 0.5732, 0.8932, 0.804], ["O", 0.0401, 0.0391, 0.4792], ["O", 0.7923, 0.7412, 0.698], ["O", 0.2376, 0.458, 0.7703], ["O", 0.0003, 0.7946, 0.8392], ["O", 0.5282, 0.0558, 0.5611], ["Hf", 0.1251, 0.8746, 0.7967], ["O", 0.4738, 0.7917, 0.5495], ["O", 0.926, 0.5329, 0.8884], ["O", 0.8852, 0.5776, 0.6227], ["O", 0.3919, 0.1462, 0.766], ["O", 0.7416, 0.2827, 0.8803], ["Hf", 0.6663, 0.9536, 0.5844], ["O", 0.6045, 0.3528, 0.7784], ["O", 0.2912, 0.8541, 0.6291], ["Hf", 0.8717, 0.1404, 0.6167], ["O", 0.0915, 0.9588, 0.7356], ["O", 0.1914, 0.2502, 0.8076], ["O", 0.597, 0.0708, 0.7126], ["O", 0.604, 0.5422, 0.6687], ["O", 0.2234, 0.0198, 0.8281], ["Hf", 0.5008, 0.7624, 0.4887], ["Y", 0.0886, 0.4883, 0.6325], ["Y", 0.1654, 0.1946, 0.6183], ["O", 0.5108, 0.5818, 0.4761], ["O", 0.0476, 0.4432, 0.5639], ["O", 0.4769, 0.2648, 0.9482], ["O", 0.8699, 0.0534, 0.6788], ["Y", 0.0278, 0.9732, 0.5429], ["Hf", 0.2647, 0.9906, 0.8988], ["O", 0.2965, 0.4769, 0.9616], ["Hf", 0.3619, 0.052, 0.5293], ["O", 0.0604, 0.0127, 0.6211], ["O", 0.5323, 0.3751, 0.6079], ["Hf", 0.6257, 0.2493, 0.7228], ["O", 0.0287, 0.4882, 0.6986], ["O", 0.769, 0.9942, 0.9464], ["Y", 0.7215, 0.4472, 0.6227], ["O", 0.9848, 0.2882, 0.6443], ["Hf", 0.8734, 0.6449, 0.8413], ["O", 0.6866, 0.77, 0.4825], ["O", 0.3187, 0.8198, 0.7941], ["Y", 0.2989, 0.6459, 0.7552], ["O", 0.0444, 0.2334, 0.7317], ["Hf", 0.1657, 0.9286, 0.6729], ["O", 0.7106, 0.5189, 0.8356], ["O", 0.9815, 0.3035, 0.8482], ["Y", 0.3345, 0.3499, 0.9101], ["Hf", 0.1241, 0.4272, 0.8205], ["O", 0.3205, 0.8549, 0.7076], ["Y", 0.6424, 0.119, 0.9014], ["O", 0.9791, 0.7896, 0.9532], ["Hf", 0.9146, 0.3445, 0.7046], ["O", 0.636, 0.1289, 0.4537], ["O", 0.0723, 0.0144, 0.8951], ["Hf", 0.4322, 0.4722, 0.6519], ["O", 0.2869, 0.8161, 0.8815], ["O", 0.2914, 0.1749, 0.4878], ["O", 0.1178, 0.6392, 0.4567], ["Hf", 0.9373, 0.0715, 0.7404], ["O", 0.4425, 0.0485, 0.8724], ["O", 0.8222, 0.2718, 0.4829], ["Y", 0.2552, 0.2644, 0.7271], ["Hf", 0.4337, 0.7714, 0.6633], ["O", 0.6256, 0.1285, 0.9827], ["Hf", 0.0742, 0.1409, 0.8473], ["O", 0.9812, 0.2798, 0.9504], ["O", 0.9766, 0.4849, 0.4892], ["O", 0.8126, 0.2247, 0.7509], ["O", 0.5662, 0.8862, 0.6371], ["O", 0.3832, 0.378, 0.4558], ["Hf", 0.0719, 0.6091, 0.5336], ["O", 0.7939, 0.8562, 0.6238], ["O", 0.7435, 0.3058, 0.6734], ["Y", 0.8069, 0.3634, 0.805], ["O", 0.9867, 0.0343, 0.8047], ["Hf", 0.8706, 0.3771, 0.9123], ["O", 0.2578, 0.3795, 0.6499], ["O", 0.1305, 0.1286, 0.9884], ["O", 0.2385, 0.1097, 0.6776], ["O", 0.3908, 0.6079, 0.697], ["O", 0.7658, 0.7779, 0.8663], ["Y", 0.9479, 0.6483, 0.7322], ["Hf", 0.7507, 0.8908, 0.8109], ["Y", 0.652, 0.6239, 0.7326], ["O", 0.0431, 0.7819, 0.671], ["O", 0.9693, 0.5164, 0.8006], ["O", 0.0204, 0.1819, 0.5617], ["O", 0.4421, 0.3206, 0.8493], ["Hf", 0.5349, 0.4781, 0.8279], ["O", 0.2916, 0.9738, 0.9603], ["Hf", 0.3019, 0.7494, 0.5734], ["O", 0.3278, 0.161, 0.5816], ["Y", 0.4967, 0.1832, 0.6193], ["O", 0.1237, 0.6624, 0.599], ["O", 0.7734, 0.4455, 0.959], ["Y", 0.4547, 0.7732, 0.843], ["Y", 0.4542, 0.9535, 0.7491], ["O", 0.4775, 0.9665, 0.4806], ["O", 0.7637, 0.0201, 0.8571], ["O", 0.8813, 0.8784, 0.452], ["Hf", 0.7197, 0.9064, 0.6858], ["O", 0.3285, 0.7802, 0.4663], ["O", 0.5642, 0.8088, 0.7141], ["Y", 0.2818, 0.6467, 0.9185], ["O", 0.6229, 0.6203, 0.9857], ["O", 0.8335, 0.0223, 0.5657], ["Hf", 0.943, 0.7474, 0.6185], ["O", 0.1132, 0.7186, 0.7635], ["O", 0.2072, 0.4856, 0.8719], ["Hf", 0.9324, 0.3188, 0.5327], ["O", 0.9749, 0.7684, 0.5512], ["O", 0.4702, 0.3077, 0.691], ["O", 0.8085, 0.4777, 0.7366], ["O", 0.8121, 0.3042, 0.5795], ["O", 0.431, 0.7364, 0.9532], ["O", 0.7982, 0.7139, 0.7841], ["O", 0.3982, 0.6355, 0.6157], ["Hf", 0.357, 0.1666, 0.8283], ["O", 0.1409, 0.634, 0.9836], ["O", 0.4434, 0.5827, 0.8725], ["O", 0.4941, 0.6152, 0.7874]]}, "definitions": "The barrier for holes is the channel's valence edge less the insulator's, and that for electrons is the insulator's conduction edge less the channel's. By our own rule, the glass's valence edge passes over one filled level for every 20 anions, which in oxides usually puts it 0.2 to 0.7 eV under the highest, and with nitrogen can put it further. Its conduction edge passes over up to as many empty levels that are spread over fewer than ten atoms.", "run_times": ["r²SCAN and HSE06 on the channel's crystal in our DFT code (8 atoms): 26 s on 16 vCPUs (Intel Xeon).", "melt, quench and vibrations of the glass with PET-MAD, 6 runs (98 atoms): 840 to 2,574 s each on 4 vCPUs (AMD EPYC, Intel Xeon).", "r²SCAN relaxation of the glass in our DFT code, 6 runs (98 atoms): 110 to 1,325 s each on 16 vCPUs (AMD EPYC, Intel Xeon).", "levels of the glass in our DFT code, once with HSE06 and twice with dielectric-dependent PBE0, 6 runs (98 atoms): 412 to 1,794 s each on 16 vCPUs (AMD EPYC, Intel Xeon).", "melt and quench of the insulator on the channel with PET-MAD, 10 runs (216 atoms): 438 to 1,717 s each on 16 vCPUs (AMD EPYC, Intel Xeon).", "r²SCAN relaxation of the stack in our DFT code, 10 runs (216 atoms): 121 to 607 s each on 16 vCPUs (AMD EPYC, Intel Xeon)."]}